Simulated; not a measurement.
{"formula": "Y2N", "space_group": "R-3m", "property": "band gap", "method": {"name": "HSE06, without phonons or spin–orbit coupling", "program": "dft", "known_error": "In our tests HSE06 left no gap in two magnets that are measured to have one of about 1 eV or more."}, "notes": ["The calculation keeps the crystal's symmetry, so it could miss a gap that needs orbitals or charges to order, or atoms to pair."], "caution": "The crystal's structure or ground state is in some doubt; see the notes after the results.", "values": {"band_gap_eV": 0.0}, "structure": {"cell": {"a": 3.509, "c": 17.685}, "sites": [["Y", "6c", 0, 0, 0.2585], ["N", "3a", 0, 0, 0]], "relaxed_in": "r²SCAN+rVV10", "starting_structure": "a calculated one from the Alexandria database"}, "ground_state": {"method": "r²SCAN+rVV10", "program": "dft", "energy_above_hull_meV_per_atom": 81, "band_gap_eV": 0.0, "magnetic_order": "antiferromagnetic"}, "notes_on_the_results": {"notes": ["The remaining notes are on the crystal's structure and ground state.", "Only some starts reach its moments, and DFT often gives such a metal moments that the real one lacks, so this one's may not be real."]}, "run_times": {"this_property": ["HSE06 single point with band energies (6 atoms, 128 k-points, bands at 3 k-points, spin-polarised): 6.5 min on 16 vCPUs (AMD EPYC)."]}}